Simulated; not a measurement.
{"formula": "Sr2MnSnO6", "space_group": "P4/mmm", "property": "magnetic ordering temperature, exchange couplings and magnons", "method": {"name": "r²SCAN+U (U = 1.7 eV on Mn) fit to collinear orders' energies, with a classical Monte Carlo", "program": "The DFT code and UppASD 6.0.2", "known_error": "On oxides and fluorides with a U it was mostly too low, and came within a quarter of the measured ordering temperature for 7 of 9 in our first test but only 1 of 11 in a second, where it gave 0.1 to 2 times the measured one, and it was far too high for a ferromagnetic iodide."}, "notes": ["The couplings are from the energies of collinear orders, with the relaxed crystal held. 14 runs were made, in cells of up to 40 atoms. The k-meshes have 54 to 72 points.", "The Curie–Weiss temperature is much rougher than an ordering temperature, and can have the wrong sign where couplings compete.", "A coupling's neighbours are the number of such pairs that an atom of its first site has, on average.", "With the same couplings, quantum spins S would have mean-field and Curie–Weiss temperatures (S + 1)/S times as large as these classical ones.", "With a U the couplings and magnons may still be too strong. Classical spins order too low, which can hide that in the temperature.", "The values leave out spin–orbit coupling.", "The remaining notes are on the crystal's structure and ground state.", "In our tests on oxides, the gap in r²SCAN with a U missed measured ones by 0.5 eV on average, and was about as often too wide as too narrow.", "r²SCAN+U can choose the wrong magnetic order, or give one to a crystal that really has none."], "caution": "Some of these results are doubtful; see the notes after them.", "values": {"neel_temperature_K": 22, "mean_field_temperature_K": 60, "curie_weiss_temperature_K": -54, "model_keeps_the_order": true, "magnon_bandwidth_meV": 14, "fastest_magnon_speed_km_per_s": 3.7, "mean_spins_with_what_they_induce_μB": {"Mn": 3.0}, "chief_couplings": [{"pair": "Mn–Mn", "distance_Å": 3.94, "neighbours": 4, "spins": "opposed", "J_meV": -3.67}, {"pair": "Mn–Mn", "distance_Å": 5.57, "neighbours": 4, "spins": "parallel", "J_meV": 0.76}, {"pair": "Mn–Mn", "distance_Å": 7.88, "neighbours": 4, "spins": "parallel", "J_meV": -0.56}]}, "structure": {"cell": {"a": 3.942, "c": 7.879}, "sites": [["Sr", "2g", 0, 0, 0.2349], ["Mn", "1c", 0.5, 0.5, 0], ["Sn", "1d", 0.5, 0.5, 0.5], ["O", "2e", 0, 0.5, 0.5], ["O", "2f", 0, 0.5, 0], ["O", "2h", 0.5, 0.5, 0.2367]], "relaxed_in": "r²SCAN+U (U = 1.7 eV on Mn)", "starting_structure": "a calculated one from the Alexandria database"}, "ground_state": {"method": "r²SCAN+U", "program": "dft", "energy_above_hull_meV_per_atom": 62, "magnetic_order": "antiferromagnetic"}, "notes_on_the_results": {"notes": ["They are fitted to E = −Σ J e·e over pairs of unit vectors, so a positive J favours parallel spins. There are 4 couplings, out to 7.9 Å, which take in those of longer bonds. Of the couplings, 1 is too small to tell from none, and taken as none. The fit misses the energies by 0.77 meV per spin, where those energies span 16 meV per spin. So large a misfit could hide weak couplings that matter, so the results are rough.", "All of one atom's couplings add up to: Mn +15.5 meV. In such a sum each counts as positive where it favours this order. In the model, parallel spins lie 15 meV per spin above this order, with the structure held.", "In the model this order is stable against every small turn, so no spiral, canting or other order lies lower.", "In one direction its order has next to no stiffness, since its layers or chains are hardly coupled or since couplings cancel, and a lone layer or chain of such spins never quite orders. So the Monte Carlo's figure is only an estimate: the temperature at which the order spreads across the finite sample that was simulated, or across one of its layers. Whether and where the real crystal orders would depend on its anisotropy and on quantum fluctuations, which are left out.", "The magnons are from linear spin-wave theory without anisotropy. The long waves' speed in the slowest direction couldn't be settled.", "The remaining notes are on the crystal's structure and ground state.", "Another structure of this formula, one from the Materials Project in space group Fm-3m, lies 20 meV per atom below the crystal."]}, "run_times": {"this_property": ["r²SCAN+U single point, 10 runs (20 atoms, 72 k-points, spin-polarised): 23 to 40 s each on 4 vCPUs (AMD EPYC), summing to 4.8 min.", "r²SCAN+U single point, 4 runs (40 atoms, 54 k-points, spin-polarised): 16 to 29 s each on 16 vCPUs (AMD EPYC), summing to 91 s.", "UppASD, classical Heisenberg Monte Carlo temperature scan with the model's ground state and spin waves (2 spins and 12 couplings per cell, supercells of some thousands of spins): 34 s on 16 vCPUs (AMD EPYC).", "Together these used 52 vCPU-minutes."]}}